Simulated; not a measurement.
{"formula": "BiO2", "space_group": "Pnna", "property": "refractive index and optical absorption", "method": {"name": "r²SCAN by independent particles, moved to HSE06's gap, without excitons, local fields, phonons or spin–orbit coupling", "program": "dft", "known_error": "In our tests on 54 crystals with direct gaps over 1.2 eV, it missed the refractive index measured below the gap by 3% on average, while Abbe numbers were about a quarter too high, and absorption near the edge was often only half the measured."}, "notes": ["If p, d or f levels of Bi form a band edge, spin–orbit coupling mixes them, which can brighten a weak or forbidden transition, though not one that parity forbids.", "The onsets share the error of HSE06's gap. In our tests on 150 semiconductors to which it gave 1 to 4 eV, HSE06 missed the measured gap by 0.3 eV on average, and was up to about 1 eV too narrow in ionic ones.", "The remaining notes are on the crystal's structure and ground state.", "The gap in r²SCAN is typically 20 to 30% too narrow, by our tests."], "structure": {"cell": {"a": 5.805, "b": 12.079, "c": 5.096}, "sites": [["Bi", "4c", 0.25, 0, 0.2237], ["Bi", "4d", 0.6313, 0.25, 0.25], ["O", "8e", 0.0761, 0.0951, 0.9255], ["O", "8e", 0.1283, 0.6792, 0.0047]], "relaxed_in": "r²SCAN", "starting_structure": "a guess, made by putting other elements into another crystal's structure, and relaxing or resizing it with learned potentials"}, "values": {"refractive_index_at_long_wavelengths": 2.41, "electronic_permittivity": 5.78, "refractive_index_at_589_nm": 2.66, "refractive_index_at_589_nm_by_polarisation": {"along a": 2.63, "along b": 2.77, "along c": 2.57}, "birefringence_at_long_wavelengths": 0.132, "birefringence_at_589_nm": 0.205, "abbe_number": null, "onset_of_direct_absorption_at_1_per_μm_eV": 2.29, "onset_above_band_gap_eV": 0.09, "onset_of_direct_absorption_at_10_per_μm_eV": 2.92, "direct_absorption_at_589_nm_per_μm": 0, "efficiency_of_an_ideal_solar_cell_0.5_μm_thick_by_direct_absorption_percent": 15.9}, "ground_state": {"method": "r²SCAN", "program": "dft", "energy_above_hull_meV_per_atom": 1, "magnetic_order": "none"}, "notes_on_the_results": {"notes": ["Every transition is moved up by 0.65 eV, which makes the least direct gap 2.25 eV, as in HSE06. The band gap in HSE06 is 2.21 eV, and without phonons nothing is absorbed between the two.", "The transition across r²SCAN's least direct gap, at Γ, is forbidden or nearly so: its Kane energy 2|p|²/m is under 0.01 eV. The first transition at that point whose mean Kane energy is 1 eV or more lies 0.76 eV higher.", "The polarisations' onsets lie close together: their spread, from where one reaches 1 per μm to where all do, is 0.04 eV.", "Up to 9 eV, the mean ε₂, smoothed, has peaks of 5.0 at 3.4 eV and 7.2 at 7.0 eV.", "The mean index rises by 0.2604 from 656 to 486 nm, for an Abbe number of 6.4, which doesn't count, since the crystal absorbs at or near those wavelengths.", "Sunlight (AM1.5G) offers 10.5 mA/cm² above the band gap of 2.21 eV, of which a film 500 nm thick on a mirror, with no reflection at its front, absorbs 9.0. With only the radiative loss of a perfect absorber with that gap, a film's efficiency would be 15.9%."]}, "run_times": {"this_property": ["HSE06 single point with band energies (24 atoms, 24 k-points, bands at 6 k-points): 37 s on 16 vCPUs (AMD EPYC).", "r²SCAN single point with independent-particle optics, 2 runs (24 atoms, 48 k-points): 23 s (1 k-point for the optics, 35 empty bands) and 8.2 min (75 empty bands) on 4 vCPUs (AMD EPYC).", "Together these used 44 vCPU-minutes."]}}